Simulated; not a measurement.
{"formula": "TiNb3N4", "space_group": "Pm-3m", "property": "shifts of the vibrations at Γ with pressure", "method": {"name": "harmonic modes at Γ, from force constants by perturbation theory in r²SCAN, in cells with 2% less and more volume, with the shape and atoms relaxed", "program": "The DFT code, with our own scripts for the modes and their slopes", "known_error": "In our only test on a metal, Sb, the slope was nearly twice the measured one, while in 14 insulators without moments, half of 62 measured slopes, all under 10 cm⁻¹ per GPa, were met within 0.4."}, "notes": ["A Grüneisen parameter is −d ln ν/d ln V, and a slope is that times the frequency over the bulk modulus, both at zero pressure and 0 K.", "A line whose frequency is imaginary or zero is given no shift.", "In our tests, two codes' Grüneisen parameters differed by up to 0.15 for lines above 170 cm⁻¹, and mostly by up to 0.4 for those from 90 to 150, and none under 90 was compared. For a line near 90 cm⁻¹ that pressure softens fast, they were −5.9 and −4.4.", "A negative frequency is an imaginary one.", "The k-points can move a metal's low modes far: in our tests a denser mesh raised one by half in one metal, and made a large imaginary one real in another."], "caution": "Some of these results are doubtful; see the notes after them.", "structure": {"cell": {"a": 4.373}, "sites": [["Ti", "1a", 0, 0, 0], ["Nb", "3c", 0, 0.5, 0.5], ["N", "1b", 0.5, 0.5, 0.5], ["N", "3d", 0.5, 0, 0]], "relaxed_in": "r²SCAN", "starting_structure": "an ordered model of a disordered alloy, made by putting other elements into a structure from the Materials Project or the Crystallography Open Database and relaxing it with the learned potential PET-OMat"}, "values": {"highest_mode_slope_cm-1_per_GPa": null, "highest_mode_gruneisen_parameter": null, "least_gruneisen_parameter_of_modes_from_50_cm-1": null, "modes": [{"frequency_cm-1": -224, "symmetry": "T1u", "allowed_in": "infrared", "gruneisen_parameter": null, "slope_cm-1_per_GPa": null, "kinetic_energy_and_motion": "Nb 76%, N 19%"}, {"frequency_cm-1": 87, "symmetry": "T2u", "allowed_in": "neither Raman nor infrared", "gruneisen_parameter": null, "slope_cm-1_per_GPa": null, "kinetic_energy_and_motion": "Nb 91%"}, {"frequency_cm-1": 132, "symmetry": "T1u", "allowed_in": "infrared", "gruneisen_parameter": null, "slope_cm-1_per_GPa": null, "kinetic_energy_and_motion": "Ti 69%, Nb 21%"}, {"frequency_cm-1": 417, "symmetry": "T1u", "allowed_in": "infrared", "gruneisen_parameter": null, "slope_cm-1_per_GPa": null, "kinetic_energy_and_motion": "N 84%; stretches Ti–N"}, {"frequency_cm-1": 463, "symmetry": "T1u", "allowed_in": "infrared", "gruneisen_parameter": null, "slope_cm-1_per_GPa": null, "kinetic_energy_and_motion": "N 91%; stretches Nb–N"}, {"frequency_cm-1": 488, "symmetry": "T1u", "allowed_in": "infrared", "gruneisen_parameter": null, "slope_cm-1_per_GPa": null, "kinetic_energy_and_motion": "N 81%, Nb 19%; stretches Nb–N"}, {"frequency_cm-1": 490, "symmetry": "T2u", "allowed_in": "neither Raman nor infrared", "gruneisen_parameter": null, "slope_cm-1_per_GPa": null, "kinetic_energy_and_motion": "N 91%; stretches Nb–N"}], "bulk_modulus_GPa": 317}, "ground_state": {"method": "r²SCAN", "program": "dft", "energy_above_hull_meV_per_atom": 178, "magnetic_order": "none"}, "notes_on_the_results": {"notes": ["In frozen waves, with the same functional and other k-points, the mode nearest to the one at 224i cm⁻¹ lies at 199i, so that frequency is doubtful.", "If it's really a metal, free electrons largely hide the infrared lines.", "An imaginary frequency means that in r²SCAN the crystal would distort along that vibration. Moving the atoms along the vibration at 224i cm⁻¹ would lower the space group to P4mm, R3m or Amm2, or further, depending on how its components are combined.", "No shift counts as a value, since the structure is unstable as calculated.", "Its harmonic spectrum, by frozen waves, has a mode of 199i cm⁻¹ at Γ, so the crystal may distort at 0 K, and all of this is for the undistorted structure."]}, "run_times": {"this_property": ["r²SCAN relaxation in a fixed cell, 3 runs (8 atoms, 11×11×11 k-mesh, 1 step): 9 to 11 s each on 4 vCPUs (AMD EPYC), summing to 30 s.", "r²SCAN DFPT Γ-point phonons with their ground state, 3 runs (8 atoms, 11×11×11 k-mesh): 1.9 to 3.0 min each on 16 vCPUs (AMD EPYC), summing to 7.2 min.", "Together these used 1.9 vCPU-hours."]}}